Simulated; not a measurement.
{"formula": "Li4ZrTiO6", "space_group": "C2", "property": "orbital make-up of the electronic states", "method": {"name": "r²SCAN, with Löwdin's projections of the states", "program": "our DFT code", "known_error": "In our tests on 61 crystals, our DFT code and VASP agreed within 0.05 eV on a centre and 1 point on a share nine times in ten, but another choice of orbitals often changes a share by 10 to 60% of itself, and typically moves a centre by 0.1 eV, or by 0.3 for an early metal's d and 0.7 for a metal's p."}, "notes": ["Our DFT code projects the states on free atoms' orbitals, made orthogonal by Löwdin's method, and our own script averages over energy, so counts and shares are approximate.", "A shell's centre is the mean energy of the middle 80% of its filled states, over all its element's atoms, and its marks are the means around their 10% and 90% points. Its count includes its share of the bonds, so a formally empty shell has one too.", "What a shell has below the lowest energy that is counted, as in the 2s bands of N, O and F, is left out, so its count can be short.", "Energies are from the valence-band top, and states are counted down to −12 eV. A shell may have gaps between its marks, so its centre is a mean and needn't be a level. Weight in a distant band can pull a mark far out, and the centre too.", "The shares of the highest filled and the lowest empty state are means over any states that are degenerate with them. Those within 0.3 eV can differ, since a flatter band nearby can outweigh that state.", "The rest of the states lies in shells that aren't named, such as most elements' outer s, or in no orbital, as between the atoms. Most metals' empty p shells aren't projected on, so their neighbours' counts and shares take in part of that weight.", "The remaining notes are on the crystal's structure and ground state.", "In a wide-gap oxide of Ti, V, Nb, Ta, Mo or W, the gap in r²SCAN is typically 0 to 15% below the measured edge of absorption, by our tests."], "values": {"filled_shells": {"Zr 4d": {"electrons_per_atom": 1.8, "centre_eV": -2.88, "lower_mark_eV": -3.8, "upper_mark_eV": -1.3}, "Ti 3d": {"electrons_per_atom": 2.0, "centre_eV": -2.79, "lower_mark_eV": -3.7, "upper_mark_eV": -1.5}, "O 2p": {"electrons_per_atom": 5.1, "centre_eV": -1.79, "lower_mark_eV": -3.4, "upper_mark_eV": -0.4}}, "shares_within_0.3_eV_of_the_valence_band_top_percent": {"O 2p": 97, "the rest": 2}, "shares_within_0.3_eV_of_the_conduction_band_bottom_percent": {"Ti 3d": 73, "O 2p": 16, "Zr 4d": 8, "the rest": 3}, "shares_of_the_highest_filled_state_percent": {"O 2p": 98, "the rest": 2}, "shares_of_the_lowest_empty_state_percent": {"Ti 3d": 68, "O 2p": 14, "Zr 4d": 12, "the rest": 6}}, "structure": {"cell": {"a": 5.229, "b": 9.084, "c": 5.127, "beta": 109.44}, "sites": [["Li", "2a", 0, 0, 0], ["Li", "2a", 0, 0.3149, 0], ["Li", "2a", 0, 0.6879, 0], ["Li", "2b", 0, 0.1654, 0.5], ["Zr", "2b", 0, 0.4992, 0.5], ["Ti", "2b", 0, 0.834, 0.5], ["O", "4c", 0.2226, 0.6719, 0.7354], ["O", "4c", 0.2364, 0.837, 0.2709], ["O", "4c", 0.2385, 0.982, 0.7298]], "relaxed_in": "r²SCAN", "starting_structure": "a calculated one from the Open Quantum Materials Database"}, "ground_state": {"method": "r²SCAN", "program": "our DFT code", "energy_above_hull_meV_per_atom": 22, "magnetic_order": "none"}, "run_times": {"this_property": ["Our DFT code, r²SCAN single point with density of states (12 atoms, 180 k-points, 2,028-point k-mesh for the density of states): 49 s on 16 vCPUs (Intel Xeon)."]}}